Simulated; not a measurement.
{"formula": "Zr10GaSb6", "space_group": "P-31m", "property": "Mössbauer parameters", "of": {"nucleus": "121Sb"}, "method": {"name": "r²SCAN", "program": "dft", "known_error": "In our tests its isomer shifts missed 16 measured ones by 0.5 mm/s on average, and its quadrupole couplings missed 83 measured ones of various elements, three of them Sb's, by 10% in the median."}, "notes": ["The parameters are for atoms at rest. Velocities are for the γ ray of 37.13 keV. The coupling is eQVzz, for the ground level's tabulated quadrupole moment Q of −543 mb (Stone, IAEA, INDC(NDS)-0833, 2021).", "The isomer shift is against InSb, from the density at the nucleus by a straight line that is fitted to the measured shifts of 16 sites. In our tests that line put InSb itself at +0.47 mm/s, and not at zero. How well it ranks similar crystals hasn't been tested.", "Spin–orbit coupling is left out, which can move the gradients at and beside Sb. In our tests it moved some heavy elements' by next to nothing, and Bi's in Bi₂Se₃ by over half."], "structure": {"cell": {"a": 8.557, "c": 5.851}, "sites": [["Zr", "2c", "1/3", "2/3", 0], ["Zr", "2d", "1/3", "2/3", 0.5], ["Zr", "6k", 0.2596, 0, 0.2628], ["Ga", "1a", 0, 0, 0], ["Sb", "6k", 0.387, 0, 0.7527]], "relaxed_in": "r²SCAN", "starting_structure": "a guess, made by putting other elements into another crystal's structure, and relaxing or resizing it with learned potentials"}, "values": {"sites": {"Sb": {"isomer_shift_mm_per_s": 2.01, "quadrupole_coupling_mm_per_s": -3.44, "Vzz_1e21_V_per_m2": 7.84, "asymmetry": 0.78, "Vzz_axis": "towards a neighbouring Zr"}}}, "ground_state": {"method": "r²SCAN", "program": "dft", "energy_above_hull_meV_per_atom": 1, "magnetic_order": "none"}, "notes_on_the_results": {"notes": ["By Löwdin's projections, Sb's valence shell holds 1.47 s and 3.66 p electrons, of which the p orbital along the axis of Vzz holds 1.19 electrons, and the two across it 1.23 each on average. These counts move charge from anions to cations, so they compare only between sites with like neighbours, and to about 0.03 electron. In our tests an imbalance of under 0.2 electron followed the gradient poorly. In a few test crystals an s electron was worth about −19 mm/s of shift, and a p electron +1."]}, "run_times": {"this_property": ["r²SCAN single point with electric field gradients, 2 runs (17 atoms): 15 s (324 k-points) and 19 s (588 k-points) on 16 vCPUs.", "r²SCAN single point (17 atoms, 324 k-points): 20 s on 16 vCPUs (AMD EPYC).", "Together these used 14 vCPU-minutes."]}}